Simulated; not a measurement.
{"formula": "VFeCoZn", "space_group": "F-43m", "property": "magnetic ground state among collinear orders", "method": {"name": "r²SCAN", "program": "dft", "known_error": "On metals of V to Ni other than oxides and halides in our tests, it told rightly whether a magnet has a net moment or is an antiferromagnet in 82 of 96, made strong magnets' net moments 14% too large on average, and gave moments to 13 of 22 that have no magnetic order. Its competing phases and elements may have used any of our builds. Put on one zero, their energies agreed within 0.13 meV per atom in nine of ten, but about one magnetic run in fifty ended in another state."}, "notes": ["The moments are spins alone, and a site's is that within a sphere whose radius is about 0.4 of its atom's shortest bond.", "r²SCAN puts the magnetic metals Cr, Fe and Co too low in energy beside many of their compounds, so one that has been made can seem unstable, most of all where that element is among its competing phases.", "Plain r²SCAN's moments in the antiferromagnetic metals that we tested were about right where the measured ones are large, but 1 to 2 μB too high where those are about 2 μB or less. Plain r²SCAN also gives moments, small or large, to many metals that have no magnetic order."], "caution": "Some of these results are doubtful; see the notes after them.", "structure": {"cell": {"a": 5.751}, "sites": [["V", "4a", 0, 0, 0], ["Fe", "4c", 0.25, 0.25, 0.25], ["Co", "4d", 0.75, 0.75, 0.75], ["Zn", "4b", 0.5, 0.5, 0.5]], "relaxed_in": "r²SCAN", "starting_structure": "a calculated one from the Open Quantum Materials Database"}, "values": {"magnetic_order": "antiferromagnetic", "kind_of_order_is_decided_in_this_method": true, "net_moment_μB_per_formula_unit": 0.0, "site_moments_μB": {"Fe": [2.24, -2.24], "Co": [1.49, -1.49]}, "list_of_orders": [{"order": "the ground state's order (spins opposed in 1/3 of the Co–Fe pairs at 2.86 Å)", "energy_meV_per_magnetic_atom": -70}, {"order": "Fe opposed to V and Co (spins opposed in all of the Fe–V pairs at 2.47 Å, none of the Co–V pairs at 2.47 Å and all of the Co–Fe pairs at 2.86 Å) (0.5 μB on V, 1.5 μB on Fe and 1.0 μB on Co)", "energy_meV_per_magnetic_atom": 0}, {"order": "spins opposed in 3/4 of the Fe–V pairs at 2.47 Å, 1/4 of the Co–V pairs at 2.47 Å and half of the Co–Fe pairs at 2.86 Å (0.3 μB on V, 1.7 μB on Fe and 1.0 μB on Co)", "energy_meV_per_magnetic_atom": 2.8}, {"order": "Fe and Co opposed to V (spins opposed in all of the Fe–V pairs at 2.47 Å, all of the Co–V pairs at 2.47 Å and none of the Co–Fe pairs at 2.86 Å) (1.0 μB on V and 1.1 μB on Co)", "energy_meV_per_magnetic_atom": 56}]}, "ground_state": {"method": "r²SCAN", "program": "dft", "energy_above_hull_meV_per_atom": 110}, "notes_on_the_results": {"notes": ["By their coarse meshes of k-points, the list's energies can be several meV off.", "Spins are opposed in 1/3 of the Co–Fe pairs at 2.88 Å and in 2/3 of the Co–Co pairs at 4.07 Å. The spins form alternating (100) layers, 2.9 Å apart.", "This is the lowest state found from 16 collinear starts. The list's distances and energies, per Fe or Co atom, are from rougher runs with fewer k-points, on the structure relaxed from parallel spins. With the two compared states relaxed and with the full k-points, this state lies 81 meV per Fe or Co atom below the state that parallel spins led to. Some spins of a parallel start turned over by themselves, so there is no relaxed parallel state to compare with. The list leaves out the state without moments, which lies at +48.", "In its magnetic order, a distortion strains the crystal by up to 1.7%, which is averaged out in the structure that is given."]}}